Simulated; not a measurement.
{"formula": "Hf2CuAl3", "space_group": "P6_3/mmc", "property": "orbital make-up of the electronic states", "method": {"name": "r²SCAN, with Löwdin's projections of the states", "program": "our DFT code", "known_error": "In our tests on 61 crystals, our DFT code and VASP agreed within 0.05 eV on a centre and 1 point on a share nine times in ten, but another choice of orbitals often changes a share by 10 to 60% of itself, and typically moves a centre by 0.1 eV, or by 0.3 for an early metal's d and 0.7 for a metal's p."}, "notes": ["Our DFT code projects the states on free atoms' orbitals, made orthogonal by Löwdin's method, and our own script averages over energy, so counts and shares are approximate.", "A shell's centre is the mean energy of the middle 80% of its filled states, over all its element's atoms, and its marks are the means around their 10% and 90% points. Its count includes its share of the bonds, so a formally empty shell has one too.", "Energies are from the Fermi level, and states are counted down to −12 eV, or −17 for Hf 5d and Al 3p. A shell may have gaps between its marks, so its centre is a mean and needn't be a level. Weight in a distant band can pull a mark far out, and the centre too.", "Densities of states are of both spins, and are converged to about 5%, except beside narrow peaks and in dips. Those at the Fermi level are averaged over about 0.1 eV, so beside a steep edge they take in its tail.", "The rest of the states lies in shells that aren't named, such as most elements' outer s, or in no orbital, as between the atoms. Most metals' empty p shells aren't projected on, so their neighbours' counts and shares take in part of that weight.", "These states are calculated without spin–orbit coupling, which would split Hf 5d."], "caution": "The crystal's structure or ground state is in some doubt; see the notes after the results.", "structure": {"cell": {"a": 5.264, "c": 8.206}, "sites": [["Hf", "4f", "1/3", "2/3", 0.0673], ["Cu", "2a", 0, 0, 0], ["Al", "6h", 0.8312, 0.6624, 0.25]], "relaxed_in": "r²SCAN", "starting_structure": "a calculated one from the Alexandria database"}, "values": {"filled_shells": {"Hf 5d": {"electrons_per_atom": 3.2, "centre_eV": -1.85, "lower_mark_eV": -5.3, "upper_mark_eV": -0.3}, "Cu 3d": {"electrons_per_atom": 9.7, "centre_eV": -3.66, "lower_mark_eV": -4.4, "upper_mark_eV": -2.6}, "Al 3p": {"electrons_per_atom": 2.4, "centre_eV": -3.54, "lower_mark_eV": -7.4, "upper_mark_eV": -0.9}}, "states_at_the_fermi_level_per_eV_per_atom": 0.53, "mean_states_per_eV_per_atom_in_ranges_from_the_fermi_level": {"−1.5 to 0 eV": 0.62, "−0.3 to 0 eV": 0.54, "0 to 0.3 eV": 0.48, "0 to 1.5 eV": 0.36}, "shares_at_the_fermi_level_percent": {"Hf 5d": 69, "Al 3p": 17, "Cu 3d": 4, "the rest": 11}, "states_at_the_fermi_level_per_eV_per_atom_of_its_element": {"Hf 5d": 1.09, "Cu 3d": 0.12, "Al 3p": 0.18}}, "ground_state": {"method": "r²SCAN", "program": "our DFT code", "energy_above_hull_meV_per_atom": 5, "magnetic_order": "ferromagnetic"}, "notes_on_the_results": {"notes": ["Within 1.5 eV of the Fermi level the density of states, per eV and atom and averaged over about 0.1 eV, is highest (0.71) at −0.55 eV. Within 1.5 eV of the Fermi level it is lowest (0.25) at +0.85 eV.", "The remaining notes are on the crystal's structure and ground state.", "The crystal lies 5 meV per atom above another structure of this formula, one from the Materials Project in space group R-3m.", "DFT often gives a metal weak moments that the real one lacks, so this one's may not be real."]}, "run_times": {"this_property": ["Our DFT code, r²SCAN single point with density of states, 2 runs (12 atoms, 320 k-points, 1,800-point k-mesh for the density of states, spin-polarised): 77 to 88 s each on 16 vCPUs (Intel Xeon)."]}}